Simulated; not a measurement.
{"formula": "KGaI4", "space_group": "P2_1/c", "property": "large polarons", "method": {"name": "r²SCAN+rVV10, by Fröhlich's model and Feynman's solution of it, from the band masses, the Born charges and the vibrations at Γ, with the response to a field in r²SCAN", "program": "dft", "known_error": "In our tests on six simple semiconductors and halides, the electrons' coupling lay within 20% of the value that follows from measurements in five (listed by Devreese, arXiv:cond-mat/0004497) and was half of it in CuCl (whose measured phonon we took from memory), and holes, edges of d or f bands and compounds of Pb, Bi or Po weren't tested."}, "notes": ["Spin–orbit coupling is left out. Where an edge is made of the levels of I, other than s levels, it can change that carrier's mass severalfold, and the other values change with the mass.", "Masses are in electron masses, at the polar phonons' energy from each band edge, and α is the Fröhlich coupling. The model leaves out short-range forces, which can trap a carrier whatever its α.", "Here k is in the reciprocal vectors of the cell that is given.", "The remaining notes are on the crystal's structure and ground state.", "The gap of a halide in r²SCAN+rVV10 is typically 25 to 35% too narrow, by our tests.", "With spin–orbit coupling a gap in r²SCAN+rVV10 is usually too narrow, so it needn't be nearer the real one than the gap without."], "caution": "Some of these results are doubtful; see the notes after them.", "values": {"electron_frohlich_coupling": null, "electron_polaron_binding_meV": null, "electron_polaron_mass_m_e": null, "hole_frohlich_coupling": null, "hole_polaron_binding_meV": null, "hole_polaron_mass_m_e": null, "mean_longitudinal_polar_phonon_meV": null}, "structure": {"cell": {"a": 8.053, "b": 7.803, "c": 16.067, "beta": 96.56}, "sites": [["K", "4e", 0.2403, -0.0055, 0.1419], ["Ga", "4e", 0.2578, 0.6393, 0.3613], ["I", "4e", 0.0798, 0.7335, 0.9689], ["I", "4e", 0.0758, 0.6026, 0.2202], ["I", "4e", 0.3626, 0.1567, 0.912], ["I", "4e", 0.4933, 0.6484, 0.8398]], "relaxed_in": "r²SCAN+rVV10", "starting_structure": "a measured one from the Crystallography Open Database"}, "ground_state": {"method": "r²SCAN+rVV10", "program": "dft", "energy_above_hull_meV_per_atom": 0, "magnetic_order": "none"}, "notes_on_the_results": {"notes": ["A polar vibration is so soft that the coupling depends on small errors in the forces. The lowest polar one lies at 15 cm⁻¹, and its kinetic energy is 87% I. Adding (2.5 meV)² to the square of each vibration's energy changes the coupling by more than our limit of 8%.", "ε∞ is 3.53 and ε₀ is 5.67, and 1/ε∞ − 1/ε₀, as a mean over directions, is 0.104. The longitudinal polar modes that screen most lie between 2 and 29 meV. One mean stands for them only roughly. Of all this, only ε∞ counts as a value.", "Electrons, at the zone-boundary point k = (0.5, 0, 0): the conductivity mass is 1.2, and α uses ⟨√m⟩² = 1.5. Summed over the polar modes, α is 4.58, and with a mean phonon of 12 meV the length √(ħ/2mω) is 14.7 Å. The polaron is bound by 57.3 meV, and its mass is 12. With the band's anisotropy, the coupling is taken to add to the polaron's mass as α = 6.56 would in a round band. By direction and band, the masses run from about 0.56 to 3.1 or more, so one mass stands for them only roughly. The polaron's mass is unsure, since at so strong a coupling it rises steeply with any error in α, and the carrier may trap itself. None of these numbers for the electrons counts as a value, since they rest on that soft vibration.", "Holes, at Γ: the conductivity mass is 1.2, and α uses ⟨√m⟩² = 1.3. Summed over the polar modes, α is 4.31, and with a mean phonon of 12 meV the length √(ħ/2mω) is 16.1 Å. The polaron is bound by 53.1 meV, and its mass is 5.6. With the band's anisotropy, the coupling is taken to add to the polaron's mass as α = 5.37 would in a round band. By direction and band, the masses run from about 0.63 to 2.0 or more, so one mass stands for them only roughly. None of these numbers for the holes counts as a value, since they rest on that soft vibration.", "The lowest vibration at Γ, at 15 cm⁻¹, is too near zero to tell whether the crystal would distort.", "The remaining notes are on the crystal's structure and ground state.", "The ground state's band edges weren't searched for again with spin–orbit coupling, so its gap with that may be too wide."]}, "run_times": {"this_property": ["r²SCAN+rVV10 finite-difference Γ-point phonons with their ground state (24 atoms, 18 k-points): 16 min on 16 vCPUs (Intel Xeon).", "r²SCAN DFPT permittivity and Born charges with their ground state (24 atoms, 18 k-points, further k-points of its own for the field's response): 2.2 min on 16 vCPUs (Intel Xeon).", "r²SCAN+rVV10 single point with band energies, 2 runs (24 atoms, 12 k-points, bands at 105 k-points): 88 s each on 16 vCPUs (Intel Xeon).", "Together these used 5.7 vCPU-hours."]}}